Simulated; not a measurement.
{"formula": "Sc8C4N", "space_group": "R-3m", "property": "phonon-limited electrical resistivity", "method": {"name": "An attempt at harmonic phonons and their coupling to each spin's electrons by linear response in PBEsol, without spin–orbit coupling, and then at the Boltzmann equation with the spins held as they came out, whose result our own script scales to the converged plasma energies", "program": "dft"}, "notes": ["Magnons and disorder of the spins are left out. They add to the resistivity and mix the two spins' currents, the more so the nearer the ordering temperature is, which isn't calculated here.", "These numbers are for spins that are held in order, which can itself make directions differ. If the real crystal orders only below 300 K, or not at all, then at 300 K its current isn't polarised, and any disordered moments may scatter more than the phonons do.", "It's in PBEsol since we don't run r²SCAN's linear response on magnets.", "The remaining notes are on the crystal's structure and ground state.", "r²SCAN can give a metal moments that are too large, or that the real one lacks, and can choose the wrong order."], "caution": "Some of these results are doubtful; see the notes after them.", "values": {"resistivity_300K_microohm_cm": null}, "structure": {"cell": {"a": 6.624, "c": 16.251}, "sites": [["Sc", "6c", 0, 0, 0.2607], ["Sc", "18h", 0.1608, 0.8392, 0.589], ["C", "3a", 0, 0, 0], ["C", "9e", 0.5, 0, 0], ["N", "3b", 0, 0, 0.5]], "relaxed_in": "r²SCAN", "starting_structure": "a calculated one from the Alexandria database"}, "ground_state": {"method": "r²SCAN", "program": "dft", "energy_above_hull_meV_per_atom": 36, "magnetic_order": "ferromagnetic", "kind_of_order_is_decided_in_this_method": false}, "notes_on_the_results": {"notes": ["No value is given. Its moments change by 100% with the smearing and k-points of the linear response, so they are too fragile for it.", "Its electrons' mean free path would be only a few atomic spacings, where the Boltzmann equation fails. The run's numbers follow all the same. They may be far off.", "The DFT code relaxed the crystal again in PBEsol, starting from the ground state's magnetic order, where its volume is 2.8% smaller. The moments within its atoms' spheres are 29% above the ground state's, and its net moment is 1.29 μB per formula unit, against the ground state's 1.09. Linear response gave its harmonic phonons and their coupling to each spin's electrons, on a mesh that stands for a supercell 11 Å wide.", "With the spins held as they came out, the Boltzmann equation gives a perfect crystal 208 μΩ cm from phonons at 300 K, as the inverse of its mean conductivity. It is 187 in the plane of a and b, and 267 along c. The mean free path, weighted by the current, comes out at 1.87 nm, far over the 0.599 that λ_tr and the carriers' speeds give, so it isn't among the values. A few carriers with next to nowhere to scatter to probably swamp its mean, and may make the resistivity too low. The main carriers' path is so short that a real crystal's resistivity would begin to saturate.", "Carriers, in PBEsol: those of each spin have a plasma energy of 1.09 eV and 0.95 states per eV per atom, with λ = 0.60 and λ_tr = 0.68. λ_tr counts each collision by how much it turns the current.", "The two spins conduct alike along every direction, so the current isn't polarised.", "By Drude's formula, the resistivity is scaled from the plasma energies on the Fermi surface's mesh to the converged ones. On half as many points along each axis of that mesh, it differs by up to 3%. For a spin that carries much of the current, the density of states on the mesh for the Fermi surface is 12% above the converged one, so λ is probably about as much too high. The phonons' own mesh wasn't refined. The phonons were calculated directly at none of the wavevectors that would double the primitive cell, so an instability there could be missed."], "on_the_method": {"known_error": "It leaves out magnons and disorder of the spins, and in our tests it gave 0.24 to 0.79 times the measured resistivities of seven magnets that are ordered at 300 K, and Fe's current a polarisation of 21%, against 77% measured in a film (arXiv:2412.20531). Those runs had passed the checks that this one failed."}}, "run_times": {"this_property": ["PBEsol single point, 2 runs (13 atoms, spin-polarised): 10 s (4×4×4 k-mesh) and 26 s (432 k-points) on 4 vCPUs (Intel Xeon).", "PBEsol relaxation (13 atoms, 6×6×6 k-mesh, spin-polarised, 5 steps): 14 s on 16 vCPUs (Intel Xeon).", "PBEsol DFPT electron–phonon coupling with its ground state and Boltzmann resistivity (13 atoms, 243 k-points, 9-point q-mesh, 4,608-point fine k- and q-mesh, spin-polarised): 3.0 h on 60 vCPUs (Intel Xeon).", "Together these used 181 vCPU-hours."]}}